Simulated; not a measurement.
{"formula": "Na3Mn(CO3)(PO4)", "space_group": "P2_1/m", "property": "lattice thermal conductivity", "of": {"temperature_K": 600}, "method": {"name": "the phonons' Boltzmann equation by relaxation times, with three-phonon and isotope scattering but none by spins, and wave-like tunnelling between branches, on forces from r²SCAN+U", "program": "The DFT code and phono3py 4.13, with our own scripts for the force constants", "known_error": "In our tests near 300 K, some in PBEsol, crystals that were too anharmonic for this method or had imaginary modes came out at 0.3 to 4 times the measured value."}, "notes": ["An element's sites are numbered in the order in which the structure lists them.", "Wavevectors q are in the reciprocal axes of the conventional cell.", "The remaining notes are on the crystal's structure and ground state.", "In our tests on oxides of divalent Mn or Ni, the gap in r²SCAN with a U was mostly too narrow, by up to 1.8 eV.", "r²SCAN+U can choose the wrong magnetic order, or give one to a crystal that really has none."], "caution": "Some of these results are doubtful; see the notes after them.", "structure": {"cell": {"a": 5.116, "b": 6.726, "c": 8.972, "beta": 90.33}, "sites": [["Na", "2e", 0.2394, 0.25, 0.4174], ["Na", "4f", 0.247, 0.5005, 0.7579], ["Mn", "2e", 0.7771, 0.25, 0.8626], ["C", "2e", 0.7371, 0.25, 0.5611], ["P", "2e", 0.3004, 0.25, 0.0897], ["O", "2e", 0.1779, 0.25, 0.9326], ["O", "2e", 0.5301, 0.25, 0.6427], ["O", "2e", 0.6019, 0.25, 0.0728], ["O", "2e", 0.7176, 0.25, 0.4183], ["O", "2e", 0.9639, 0.25, 0.6246], ["O", "4f", 0.2186, 0.0661, 0.1813]], "relaxed_in": "r²SCAN+U (U = 1.7 eV on Mn)", "starting_structure": "a measured one from the Crystallography Open Database"}, "values": {"conductivity_W_per_m_K": null}, "ground_state": {"method": "r²SCAN+U", "program": "dft", "energy_above_hull_meV_per_atom": 0, "magnetic_order": "antiferromagnetic"}, "notes_on_the_results": {"notes": ["The conductivity isn't settled, since the fitted force constants give imaginary phonons, among them one of 9i cm⁻¹ at q = (0, 0, 1/2) (in the Brillouin zone of P2_1/m), moving the atoms mostly along b, with 42% of its kinetic energy on O (13% on O6), 25% on Mn, 21% on Na (17% on Na2) and 12% on P, which may be the fit's error or a real instability.", "With the imaginary modes simply left out, phono3py gives 1.4 W/(m K) at 600 K, as a mean over directions, with principal values from 1.2 to 1.6. That is by relaxation times and tunnelling, and without four-phonon scattering. It may be far off, and counts as no value. In our test in DFT, five real crystals with modes of up to 110i cm⁻¹ came out at 0.3 to 1.9 times their measured conductivities.", "The forces are those of the antiferromagnetic state that was calculated, at 0 K. Its spins then have less symmetry than the crystal, so the fit averages the force constants over their domains, and misses the harmonic forces by 0.3%. Heat that the spins carry is left out, and so is their scattering of phonons. That scattering would lower the lattice's part, above all where the spins are disordered. In our test at 300 K, MnF₂, MnO and MnTe, and NiO and Fe₂O₃ with a U, came out at 0.7 to 1.4 times their measured conductivities, but Cr₂O₃ at 3.4 times.", "In its harmonic spectrum, by frozen waves, a mode at Γ or on the zone's boundary is too soft, beside the calculation's noise, to be sure of its frequency or that it's real."]}, "run_times": {"this_property": ["Drawing of randomly displaced supercells: 5 s on 4 vCPUs (AMD EPYC).", "r²SCAN+U single point, 40 runs (spin-polarised): from 19 s (156 atoms, 1 k-point) to 2.5 min (260 atoms, 4 k-points) on 16 vCPUs (AMD EPYC), summing to 34 min.", "PBEsol+U single point, 2 runs (52 atoms, spin-polarised): 15 s (16 k-points) and 53 s (72 k-points) on 16 vCPUs (AMD EPYC).", "PBEsol+U relaxation (52 atoms, 16 k-points, spin-polarised, 7 steps): 30 s on 16 vCPUs (AMD EPYC).", "PBEsol+U single point with band energies, 2 runs (52 atoms, 72 k-points, spin-polarised): 62 s (bands at 22 k-points) and 1.8 min (bands at 89 k-points) on 16 vCPUs (AMD EPYC).", "PBEsol+U DFPT permittivity and Born charges with their ground state (52 atoms, 16 k-points, further k-points of its own for the field's response, spin-polarised): 4.1 min on 16 vCPUs (AMD EPYC).", "phono3py, harmonic phonons, after a fit of force constants to given forces (26 atoms, 175 q-points): 3.9 min on 16 vCPUs (AMD EPYC).", "phono3py, phonon Boltzmann transport by relaxation times with three-phonon scattering, after a fit of force constants to given forces (26 atoms, 175 q-points): 4.4 min on 16 vCPUs (AMD EPYC).", "Together these used 14 vCPU-hours."]}}